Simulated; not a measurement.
{"formula": "Sc3RhIr2Sn3", "space_group": "P-62m", "property": "Mössbauer parameters", "of": {"nucleus": "193Ir"}, "method": {"name": "r²SCAN", "program": "dft", "known_error": "These runs use's own PAW data, which differ from the ground state's."}, "notes": ["Spin–orbit coupling is left out, which can move the gradients at and beside Ir and Sn. In our tests it moved some heavy elements' by next to nothing, and Bi's in Bi₂Se₃ by over half."], "structure": {"cell": {"a": 7.552, "c": 3.397}, "sites": [["Sc", "3f", 0.3965, 0, 0], ["Rh", "1a", 0, 0, 0], ["Ir", "2d", "1/3", "2/3", 0.5], ["Sn", "3g", 0.7248, 0, 0.5]], "relaxed_in": "r²SCAN", "starting_structure": "a calculated one from the Open Quantum Materials Database"}, "values": {"sites": {"Ir": {"isomer_shift_mm_per_s": 0.51, "quadrupole_splitting_mm_per_s": 5.99, "Vzz_1e21_V_per_m2": 38.8, "asymmetry": 0, "Vzz_axis": "along c"}}}, "ground_state": {"method": "r²SCAN", "program": "dft", "energy_above_hull_meV_per_atom": 0, "magnetic_order": "none"}, "notes_on_the_results": {"notes": ["The parameters are for atoms at rest. Velocities are for the γ ray of 73 keV. The splitting has the sign of eQVzz, for the ground level's tabulated quadrupole moment Q of +751 mb (Stone, IAEA, INDC(NDS)-0833, 2021).", "At Ir, a coarser mesh of k-points changes the quadrupole splitting by 0.40 mm/s.", "By Löwdin's projections in the DFT code, Ir's d orbitals hold 8.18 electrons, and dxy + dx²−y² − (dxz + dyz)/2 − dz² is +0.05, with z along the axis of Vzz. These counts move charge from anions to cations, so they compare only between sites with like neighbours, and to about 0.03 electron. A positive imbalance makes Vzz more positive, but uneven p orbitals, which aren't counted, often outweigh it.", "The isomer shift is against Ir metal, from the density at the nucleus by a straight line that is fitted to the measured shifts of 7 sites. So few sites make the known error itself unsure, and five of them are complex ions, which we calculated in salts of our own choice."]}, "run_times": {"this_property": ["r²SCAN single point with electric field gradients (9 atoms, 2,904 k-points): 79 s on 4 vCPUs (Intel Xeon).", "r²SCAN single point with electric field gradients on a coarser k-mesh as a check (9 atoms, 1,539 k-points): 1.7 min on 4 vCPUs (Intel Xeon).", "r²SCAN single point (9 atoms, 735 k-points): 30 s on 4 vCPUs (AMD EPYC).", "Together these used 14 vCPU-minutes."]}}